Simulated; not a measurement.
{"material": "amorphous Ti₆₄Ni₃₆", "nominal_atomic_percent": {"Ni": 36.0, "Ti": 64.0}, "how_its_cells_were_made": "The learned potential PET-MAD-S 1.6 cooled 6 melts of about 100 atoms (starting temperature 1400 to 1700 K) at 11 to 14 K/ps, with its pressure corrected to DFT's, to 45% of their starting temperature, and then to 300 K in a few ps. VASP, in r²SCAN at one k-point, without spin, then relaxed each glass's atoms and volume at 0 K. So fast a quench leaves more disorder than a real glass has, and the composition may really crystallise or unmix.", "cell": "Number 4 of 6. One cell's values scatter about the glass's.", "atoms_in_the_cell": {"Ni": 36, "Ti": 64}, "structure": {"method": "A learned potential's quench, relaxed in r²SCAN by VASP.", "cubic_cell_side_angstrom": 11.348, "positions_angstrom": {"Ni": [[4.7, 9.64, 11.0], [9.87, 4.2, 3.03], [7.5, 3.87, 2.52], [7.59, 2.84, 7.0], [9.43, 1.15, 6.17], [2.9, 2.74, 8.74], [2.21, 7.59, 7.17], [3.03, 6.74, 2.26], [4.16, 2.0, 1.19], [10.69, 1.26, 3.92], [7.59, 6.57, 5.55], [2.06, 8.9, 1.14], [7.18, 9.08, 11.19], [8.96, 3.94, 0.58], [4.88, 2.42, 10.14], [3.27, 10.95, 5.2], [1.9, 1.94, 4.61], [9.15, 4.69, 5.69], [5.07, 10.84, 2.1], [4.98, 10.73, 7.06], [9.09, 7.56, 10.54], [1.74, 9.1, 5.03], [4.18, 5.51, 4.04], [4.03, 8.73, 5.86], [7.94, 1.69, 11.0], [6.06, 4.86, 10.16], [4.57, 6.16, 8.9], [7.56, 10.55, 1.96], [2.75, 4.89, 7.61], [9.17, 8.39, 6.4], [1.28, 3.04, 6.87], [0.11, 7.82, 6.06], [10.43, 10.39, 7.22], [10.94, 10.34, 9.53], [5.09, 3.4, 3.17], [0.81, 5.46, 3.03]], "Ti": [[5.56, 7.41, 4.36], [9.25, 6.32, 7.76], [10.51, 2.18, 10.52], [2.02, 9.36, 10.03], [9.04, 0.71, 8.67], [3.82, 1.19, 3.47], [2.17, 6.65, 4.81], [9.25, 1.78, 1.78], [11.26, 8.16, 8.44], [6.24, 3.25, 0.62], [0.89, 3.98, 9.26], [0.16, 3.59, 4.69], [4.16, 8.67, 8.49], [3.74, 0.2, 9.43], [6.48, 7.43, 9.61], [0.49, 8.09, 2.81], [6.43, 10.25, 9.02], [1.18, 1.68, 2.21], [2.12, 6.61, 9.27], [1.44, 6.12, 0.46], [5.24, 5.6, 1.84], [0.46, 11.31, 0.18], [10.32, 10.57, 2.28], [1.46, 10.85, 3.42], [10.45, 5.59, 10.19], [3.37, 3.71, 5.36], [4.48, 6.24, 6.57], [10.08, 3.24, 7.48], [7.81, 10.71, 6.52], [8.04, 8.75, 4.29], [2.05, 10.1, 7.34], [8.93, 8.32, 1.73], [3.29, 1.29, 6.89], [6.04, 0.32, 0.08], [11.1, 8.39, 0.04], [8.49, 2.73, 4.54], [10.22, 6.09, 1.54], [8.38, 0.09, 3.98], [8.98, 10.65, 11.15], [0.84, 0.97, 8.72], [3.03, 11.13, 1.0], [6.5, 1.48, 2.82], [8.69, 9.03, 8.68], [3.93, 7.46, 11.27], [6.31, 1.45, 8.45], [0.48, 5.5, 6.91], [6.09, 8.49, 1.91], [7.78, 6.1, 3.1], [0.48, 0.74, 6.02], [10.61, 9.82, 4.85], [2.82, 3.94, 2.29], [6.23, 4.39, 5.01], [10.21, 6.48, 4.58], [6.52, 8.33, 6.95], [3.63, 4.59, 10.67], [8.13, 3.63, 9.62], [5.71, 10.28, 4.51], [7.63, 6.02, 0.32], [7.04, 5.27, 7.58], [0.18, 3.8, 1.05], [4.98, 3.68, 7.85], [3.51, 8.92, 3.2], [2.13, 2.22, 11.06], [5.87, 1.59, 5.58]]}}, "density": {"method": "The volume that VASP's r²SCAN gave after the learned potential's quench.", "known_error": "Against 31 measured amorphous metals it was 3% high on average, and its root-mean-square error in a change was 9%.", "g_per_cm3": 5.88}, "resistivity": {"method": "Calculated by the Kubo–Greenwood formula, in r²SCAN without spin, by our plane-wave PAW DFT code, at 500 eV on a shifted 3×3×3 mesh. The formula's delta function is broadened to a half-width of 0.1 eV at 1/e of its height. The conductivity is averaged over the axes. The structure is VASP's relaxed one, with no thermal motion, so the temperature enters only by the Fermi function. Spin–orbit coupling, localisation beyond the cell, and a real sample's impurities, voids and surfaces are left out.", "known_error": "It narrowly missed our bar on 93 measured amorphous metals with under 40% of Mn, Fe and Co. It was about 10% low on average, and the root-mean-square error of the logarithm was 26% (32% among films), against 53% for one constant. By a split made afterwards, the 71 that are based on transition metals give 21% against 28%, with 83% of clearly different pairs in the right order, where our bar is 85%. All ten that measure over 300 µΩ cm came out at 0.4 to 0.7 of that. Only one of the 93 held nitrogen, and none was a boride or phosphide of an early transition metal.", "cautions": ["Some of these results are doubtful; see the notes after them."], "at_300_k_microohm_cm": 226.0, "at_other_broadenings_microohm_cm": {"0.05 eV": 247.0, "0.2 eV": 203.0, "0.4 eV": 180.0}, "notes_on_the_results": {"cautions": ["In this cell, the program found no broadening at which the conductivity is level at 300 K.", "The ten checked alloys that were calculated at over 200 µΩ cm came out at 0.5 to 1.4 of their measured values, and mostly too low."]}}, "density_of_states": {"method": "Our sums over the same levels, in r²SCAN without spin, by our plane-wave PAW DFT code, each broadened by exp(−x²/s²) with s = 0.15 eV, and counting both spins.", "known_error": "It wasn't checked against measurements. A measured Sommerfeld coefficient is larger than the bare one, by the electrons' coupling to vibrations and spins.", "at_the_fermi_level_per_ev_and_atom": 0.94}, "run_times": ["r²SCAN ground state and Kubo–Greenwood sums in our DFT code (100 atoms): 326 s on 16 vCPUs (AMD EPYC)."]}